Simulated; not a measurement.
{"material": "amorphous Al₉₄Zr₆ oxynitride with 12% N", "nominal_atomic_percent": {"Al": 38.47, "N": 7.09, "O": 51.98, "Zr": 2.46}, "how_its_cells_were_made": "The learned potential PET-MAD-S 1.6 cooled 6 melts of about 99 atoms (starting temperature 2900 to 3500 K) at 64 to 78 K/ps, with its pressure corrected to DFT's, to 45% of their starting temperature, and then to 300 K in a few ps. VASP, in r²SCAN+rVV10 without spin, then relaxed each glass's atoms and volume at 0 K. Springs kept the hot anions from pairing. So fast a quench leaves more disorder than a real glass has, and the composition may really crystallise or unmix.", "cell": "Number 6 of 6. One cell's values scatter about the glass's.", "atoms_in_the_cell": {"Al": 37, "N": 7, "O": 51, "Zr": 3}, "structure": {"method": "A learned potential's quench, last relaxed in r²SCAN+rVV10 by our DFT code.", "cubic_cell_side_angstrom": 10.317, "positions_angstrom": {"Al": [[0.6, 5.11, 0.37], [1.04, 9.31, 10.02], [7.4, 1.0, 2.25], [2.2, 3.09, 2.36], [9.31, 9.48, 1.58], [8.27, 5.88, 0.55], [4.15, 10.31, 6.35], [6.75, 8.36, 7.97], [9.5, 2.39, 6.65], [6.19, 1.2, 9.02], [9.67, 7.17, 8.78], [5.31, 6.89, 10.28], [9.22, 3.56, 2.25], [3.48, 5.04, 5.73], [3.01, 1.38, 9.98], [0.9, 4.61, 7.68], [4.09, 9.22, 9.21], [1.33, 7.19, 6.99], [4.81, 9.96, 3.39], [6.41, 6.24, 5.89], [1.85, 0.48, 2.49], [7.45, 8.34, 4.6], [6.53, 4.48, 8.55], [9.11, 6.53, 3.32], [8.69, 0.19, 8.94], [3.18, 2.76, 7.3], [9.81, 0.25, 4.36], [1.9, 5.84, 3.21], [8.89, 3.15, 9.61], [1.09, 3.05, 4.79], [7.27, 0.44, 6.35], [6.21, 3.07, 6.31], [2.3, 8.7, 4.3], [6.66, 8.38, 1.76], [3.34, 8.16, 1.47], [8.88, 5.29, 6.24], [4.81, 6.86, 3.55]], "N": [[7.11, 4.88, 6.85], [5.96, 8.4, 3.5], [7.12, 10.14, 8.07], [9.9, 6.54, 0.16], [10.17, 6.1, 7.29], [4.62, 0.59, 9.65], [3.01, 7.31, 3.19]], "O": [[8.6, 8.15, 2.79], [3.95, 3.44, 1.66], [2.69, 8.69, 10.23], [0.36, 3.3, 3.13], [7.77, 4.5, 9.81], [4.8, 6.14, 5.2], [9.51, 9.45, 10.03], [1.71, 3.43, 6.6], [0.79, 9.64, 1.46], [5.05, 8.42, 1.01], [5.28, 7.91, 8.82], [1.66, 0.48, 9.14], [6.57, 7.99, 6.22], [9.83, 3.36, 8.15], [2.07, 1.74, 1.15], [9.08, 0.62, 2.79], [1.83, 4.84, 1.65], [9.74, 3.9, 5.57], [1.02, 9.86, 3.86], [1.64, 4.87, 9.31], [6.92, 6.92, 0.76], [1.45, 8.52, 5.88], [3.4, 9.27, 7.56], [2.5, 5.92, 6.88], [5.59, 0.9, 6.05], [0.78, 8.35, 8.36], [0.41, 6.43, 3.78], [2.28, 1.92, 3.69], [3.66, 6.47, 0.61], [4.39, 3.72, 6.51], [8.33, 9.82, 5.17], [9.95, 3.59, 0.62], [7.63, 2.76, 2.1], [3.79, 9.58, 4.82], [3.33, 9.81, 2.38], [8.06, 6.51, 4.84], [0.2, 1.48, 5.43], [7.82, 2.1, 6.26], [8.0, 1.64, 9.75], [5.5, 5.5, 2.68], [6.13, 2.78, 8.19], [5.23, 5.22, 9.46], [8.0, 7.38, 8.53], [2.48, 4.54, 4.29], [5.8, 1.04, 2.95], [8.57, 5.23, 2.26], [2.86, 1.18, 6.63], [6.06, 3.44, 4.58], [3.22, 2.9, 9.04], [9.78, 0.69, 7.63], [7.48, 9.86, 1.25]], "Zr": [[5.75, 3.57, 2.76], [3.47, 4.59, 0.01], [1.36, 10.24, 7.2]]}}, "density": {"method": "The volume that VASP's r²SCAN+rVV10 gave after the learned potential's quench.", "known_error": "It was 4% from the measured density (root mean square) in 45 oxide glasses and dense films.", "g_per_cm3": 3.31}, "thermal_conductivity": {"method": "Calculated by the harmonic theory of Allen and Feldman, in r²SCAN+rVV10 without spin, by our plane-wave PAW DFT code. That relaxed the cell's atoms again at its volume, to 0.003 eV/Å, and found its force constants by perturbation theory, at 500 eV and Γ. They were interpolated to 4×4×4 wavevectors, with the long-ranged forces of the Born charges. A mode's diffusivity sums its couplings to the others by the heat flux, and we gave that sum's delta function a Gaussian's standard deviation of 1.5 meV, which is four spacings of the lower half of the modes. The modes have Bose–Einstein statistics, and the structure is frozen at every temperature. Anharmonicity, the long free paths of sound waves, any electrons' heat and a film's interfaces are left out.", "known_error": "It usually reads low, and it failed its check on films. For about 55 bulk oxide glasses at room temperature, it gave a median 0.8 of the measured value, and 0.65 to 1.1 for eight in ten. About a quarter of those were measured as diffusivities, which we multiplied by our own heat capacities. For 19 oxide and nitride films the median was 0.8 too, but that range was 0.5 to 1.6, and it predicted the changes between one laboratory's films no better than assuming none. In–Zn and In–Ga–Zn oxides read 0.45 to 0.75, and no oxide of Hf or Zr could be checked. Other temperatures are nearly unchecked, and the cold values can be much lower still, as Si₃N₄'s was at 100 K.", "at_300_k_w_per_m_k": 1.41, "along_x_y_and_z_at_300_k_w_per_m_k": [1.45, 1.37, 1.4], "by_temperature_w_per_m_k": {"100 K": 0.544, "150 K": 0.858, "200 K": 1.1, "250 K": 1.28, "300 K": 1.41, "400 K": 1.58, "500 K": 1.67, "600 K": 1.73}}, "dielectric_response": {"method": "Perturbation theory in r²SCAN+rVV10 by our DFT code, on a shifted 2×2×2 mesh, with the ions' part from the harmonic modes at Γ. One soft mode can dominate that part in a cell.", "known_error": "These weren't themselves checked against measurements. In 356 oxide cells both constants were a median 2% above those of a method in VASP, whose static constant erred by about 25% against measured oxides. That one was 1.6 to 1.8 times too high for five of nine films with much La or Zr, and only 0.4 to 0.6 of the four highest measured constants, those of Nb₂O₅, SrTa₂O₆, LaLuO₃ and a bismuth borate.", "electronic_dielectric_constant": 3.13, "static_dielectric_constant": 9.74, "mean_born_charges_e": {"Al": 2.74, "N": -2.18, "O": -1.96, "Zr": 4.5}}, "run_times": ["r²SCAN+rVV10 relaxation, perturbation theory with a field and Allen–Feldman sums in our DFT code (98 atoms): 340 s on 16 vCPUs (AMD EPYC)."]}